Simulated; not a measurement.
{"material": "Zn₀.₅Cd₀.₅S₀.₃₇₅Se₀.₆₂₅/Al₀.₈₇₅Ga₀.₁₂₅As₀.₂₅Sb₀.₇₅ on InP(110)", "family": "junctions between semiconductors of different families", "design": {"substrate": "InP", "face": "110", "first": "Zn0.5Cd0.5S0.375Se0.625", "second": "Al0.875Ga0.125As0.25Sb0.75"}, "junction": "Zn₀.₅Cd₀.₅S₀.₃₇₅Se₀.₆₂₅/Al₀.₈₇₅Ga₀.₁₂₅As₀.₂₅Sb₀.₇₅ on InP(110)", "substrate": "InP", "face": "110", "method": "VASP. Each layer is strained to the substrate's lattice and relaxed in r²SCAN+rVV10. Its band edges are HSE06's, plus the shift that spin–orbit coupling gives the valence edge in r²SCAN. A superlattice of the two, relaxed in r²SCAN, lines them up. An alloy's conduction edge is the centre of its lowest unfolded valley. Its valence edge comes from the centre of its cell's three top levels, split again by the standard three-band formula, with its parents' calculated splitting under this strain and the cell's own strength of spin–orbit coupling.", "check_against_measurements": {"summary": "Against 14 measured junctions between families, the barrier for holes missed by 0.38 eV on average and by up to 0.75. Ten have germanium or its tin alloy as one side, six of them from one laboratory, and all ten steps came out too large in size. Only two join a III–V to a II–VI, and both came out about 0.2 eV too small. The other two, with silicon and copper chloride, came out 0.6 eV too small, and silicon-rich layers were left out of these rules after that was seen. Ten were measured on (001), where the offset depends on the interface's make-up, and all were calculated on (110). Barriers for electrons missed by 0.34 on average, their changes were no better than predicting none, and the gaps weren't scored.", "properties": {"barrier for holes": {"bar": "missed, with values 0.38 eV off on average against a bar of 0.34, though its error in a change is 0.17 where predicting no change has 0.49", "least_change_taken_as_resolved": "0.65 eV"}}, "failed": {"barrier for electrons": "an error in a change of 0.34 eV, against a bar of 0.17 and 0.33 for predicting no change"}}, "limits": "The atoms are at rest and the interfaces abrupt. Each layer is taken as coherent and uniform, whether or not it could be grown so. This method's gaps are mostly too small, by up to about 0.3 eV in cubic III–V compounds, 0.5 in cubic II–VI ones and 0.9 in ZnO, so it can close a narrow gap that is really open. Real interfaces between families mix and dope each other, which is left out. Against the centre of the top levels in cells of 256 atoms, in r²SCAN without spin–orbit coupling, an alloy's valence edge was mostly within 0.04 eV, but up to 0.12 too low in alloys of very unlike anions, whose highest, partly localised level lay up to 0.18 above it. The small cell also mixes the valleys, so the conduction edge can lie 0.3 eV above the cell's lowest level, and is then uncertain by about 0.1.", "definition": "A barrier is the step in energy that a carrier meets in passing from the first layer into the second, as the mean of the superlattice's two interfaces. For electrons it is the second layer's conduction edge less the first's, and for holes the first layer's valence edge less the second's.", "barriers_eV": {"HSE06": {"electrons": 0.706, "holes": -1.422}, "HSE06 with spin–orbit coupling": {"electrons": 0.706, "holes": -1.519}}, "alignment_as_calculated": "of type II, with electrons in the first layer and holes in the second, whose edges lie 0.32 eV apart (within the method's error of touching)", "first_layer": {"material": "Zn0.5Cd0.5S0.375Se0.625", "cell": "one special quasirandom structure of 32 atoms", "unstrained_a_by_Vegards_law_A": 5.782, "mean_strain_in_plane_percent": 1.78, "strain_along_growth_axis_percent": -1.59, "mean_tensile_stress_in_plane_GPa": 2.1, "mean_bond_lengths_A": {"Cd–S": 2.557, "Cd–Se": 2.647, "Zn–S": 2.386, "Zn–Se": 2.469}, "band_gap_eV": {"HSE06": 1.893, "HSE06 with spin–orbit coupling": 1.841}, "HSE06_valleys_above_conduction_edge_eV": {"Γ": [0.0], "L": [1.55, 1.53, 1.75, 1.75], "X": [2.05, 2.05, 1.93], "Δ": [2.17, 2.17, 2.1]}, "splitting_of_top_two_valence_bands_from_its_parents_under_this_strain_eV": 0.127, "small_cells_own_highest_level_above_the_valence_edge_eV": 0.006, "structure_before_relaxing": {"cell_A": [[8.323, 0.0, 0.0], [0.0, 11.77, 0.0], [0.0, 0.0, 8.091]], "symbols": ["Zn", "Se", "Zn", "Se", "Zn", "Se", "Zn", "Se", "Zn", "Se", "Cd", "S", "Cd", "S", "Zn", "S", "Zn", "Se", "Cd", "Se", "Cd", "S", "Zn", "Se", "Cd", "S", "Cd", "S", "Cd", "Se", "Cd", "Se"], "positions_A": [[0.0, 0.0, 1.011], [0.0, 1.471, 3.034], [2.081, 2.942, 3.034], [2.081, 4.414, 1.011], [0.0, 0.0, 5.057], [0.0, 1.471, 7.079], [2.081, 2.942, 7.079], [2.081, 4.414, 5.057], [0.0, 5.885, 1.011], [0.0, 7.356, 3.034], [2.081, 8.828, 3.034], [2.081, 10.299, 1.011], [0.0, 5.885, 5.057], [0.0, 7.356, 7.079], [2.081, 8.828, 7.079], [2.081, 10.299, 5.057], [4.161, 0.0, 1.011], [4.161, 1.471, 3.034], [6.242, 2.942, 3.034], [6.242, 4.414, 1.011], [4.161, 0.0, 5.057], [4.161, 1.471, 7.079], [6.242, 2.942, 7.079], [6.242, 4.414, 5.057], [4.161, 5.885, 1.011], [4.161, 7.356, 3.034], [6.242, 8.828, 3.034], [6.242, 10.299, 1.011], [4.161, 5.885, 5.057], [4.161, 7.356, 7.079], [6.242, 8.828, 7.079], [6.242, 10.299, 5.057]]}, "structure_after_relaxing": {"cell_A": [[8.323, 0.0, 0.0], [0.0, 11.77, 0.0], [0.0, 0.0, 8.047]], "symbols": ["Zn", "Se", "Zn", "Se", "Zn", "Se", "Zn", "Se", "Zn", "Se", "Cd", "S", "Cd", "S", "Zn", "S", "Zn", "Se", "Cd", "Se", "Cd", "S", "Zn", "Se", "Cd", "S", "Cd", "S", "Cd", "Se", "Cd", "Se"], "positions_A": [[0.027, -0.059, 0.954], [0.137, 1.299, 3.008], [2.046, 2.844, 2.965], [1.974, 4.311, 0.99], [0.091, -0.027, 5.083], [0.007, 1.453, 7.054], [2.122, 2.802, 7.093], [2.094, 4.171, 5.038], [0.06, 5.881, 0.899], [0.008, 7.295, 2.907], [2.081, 8.96, 2.972], [2.082, 10.449, 0.873], [0.049, 5.857, 5.137], [0.159, 7.423, 7.168], [1.987, 8.956, 7.097], [1.947, 10.304, 5.161], [4.129, -0.004, 0.896], [4.044, 1.416, 2.901], [6.297, 2.82, 2.975], [6.359, 4.442, 0.885], [4.053, 0.006, 5.14], [4.157, 1.555, 7.173], [6.202, 2.81, 7.091], [6.226, 4.306, 5.148], [4.119, 5.861, 1.018], [4.134, 7.444, 3.007], [6.215, 8.896, 2.904], [6.23, 10.572, 0.977], [4.112, 5.888, 5.015], [4.031, 7.566, 7.051], [6.351, 8.851, 7.137], [6.342, 10.432, 5.036]]}}, "second_layer": {"material": "Al0.875Ga0.125As0.25Sb0.75", "cell": "one special quasirandom structure of 32 atoms", "unstrained_a_by_Vegards_law_A": 6.034, "mean_strain_in_plane_percent": -2.47, "strain_along_growth_axis_percent": 1.71, "mean_tensile_stress_in_plane_GPa": -3.3, "mean_bond_lengths_A": {"Al–As": 2.472, "Al–Sb": 2.627, "Ga–As": 2.49, "Ga–Sb": 2.616}, "band_gap_eV": {"HSE06": 1.177, "HSE06 with spin–orbit coupling": 1.028}, "HSE06_valleys_above_conduction_edge_eV": {"X": [0.36, 0.34, 0.0], "Δ": [0.39, 0.38, 0.08], "L": [0.85, 0.86, 0.44, 0.42], "Γ": [0.81]}, "splitting_of_top_two_valence_bands_from_its_parents_under_this_strain_eV": 0.182, "small_cells_own_highest_level_above_the_valence_edge_eV": -0.002, "structure_before_relaxing": {"cell_A": [[8.323, 0.0, 0.0], [0.0, 11.77, 0.0], [0.0, 0.0, 8.662]], "symbols": ["Al", "As", "Al", "Sb", "Al", "As", "Al", "Sb", "Al", "As", "Al", "As", "Ga", "Sb", "Ga", "Sb", "Al", "Sb", "Al", "Sb", "Al", "Sb", "Al", "Sb", "Al", "Sb", "Al", "Sb", "Al", "Sb", "Al", "Sb"], "positions_A": [[0.0, 0.0, 1.083], [0.0, 1.471, 3.248], [2.081, 2.942, 3.248], [2.081, 4.414, 1.083], [0.0, 0.0, 5.414], [0.0, 1.471, 7.58], [2.081, 2.942, 7.58], [2.081, 4.414, 5.414], [0.0, 5.885, 1.083], [0.0, 7.356, 3.248], [2.081, 8.828, 3.248], [2.081, 10.299, 1.083], [0.0, 5.885, 5.414], [0.0, 7.356, 7.58], [2.081, 8.828, 7.58], [2.081, 10.299, 5.414], [4.161, 0.0, 1.083], [4.161, 1.471, 3.248], [6.242, 2.942, 3.248], [6.242, 4.414, 1.083], [4.161, 0.0, 5.414], [4.161, 1.471, 7.58], [6.242, 2.942, 7.58], [6.242, 4.414, 5.414], [4.161, 5.885, 1.083], [4.161, 7.356, 3.248], [6.242, 8.828, 3.248], [6.242, 10.299, 1.083], [4.161, 5.885, 5.414], [4.161, 7.356, 7.58], [6.242, 8.828, 7.58], [6.242, 10.299, 5.414]]}, "structure_after_relaxing": {"cell_A": [[8.323, 0.0, 0.0], [0.0, 11.77, 0.0], [0.0, 0.0, 8.68]], "symbols": ["Al", "As", "Al", "Sb", "Al", "As", "Al", "Sb", "Al", "As", "Al", "As", "Ga", "Sb", "Ga", "Sb", "Al", "Sb", "Al", "Sb", "Al", "Sb", "Al", "Sb", "Al", "Sb", "Al", "Sb", "Al", "Sb", "Al", "Sb"], "positions_A": [[0.089, 0.087, 1.082], [0.022, 1.397, 3.236], [1.963, 2.871, 3.251], [2.025, 4.365, 1.1], [0.02, 0.18, 5.429], [0.022, 1.407, 7.614], [1.951, 2.9, 7.594], [2.028, 4.367, 5.405], [0.005, 6.002, 1.203], [0.029, 7.378, 3.247], [1.968, 8.883, 3.152], [2.01, 10.308, 1.098], [0.024, 6.008, 5.326], [0.008, 7.349, 7.604], [2.039, 8.946, 7.693], [2.031, 10.289, 5.419], [4.042, -0.093, 1.097], [4.147, 1.435, 3.233], [6.367, 2.846, 3.24], [6.305, 4.365, 1.1], [4.158, 0.001, 5.417], [4.152, 1.444, 7.618], [6.384, 2.877, 7.607], [6.302, 4.376, 5.406], [4.163, 5.854, 1.09], [4.142, 7.376, 3.236], [6.363, 8.788, 3.249], [6.283, 10.316, 1.106], [4.146, 5.888, 5.42], [4.126, 7.372, 7.614], [6.252, 8.887, 7.591], [6.306, 10.314, 5.397]]}}, "superlattice_before_relaxing": {"cell_A": [[8.323, 0.0, 0.0], [0.0, 11.77, 0.0], [0.0, 0.0, 33.453]], "symbols": ["Zn", "Se", "Zn", "Se", "Zn", "Se", "Zn", "Se", "Zn", "Se", "Cd", "S", "Cd", "S", "Zn", "S", "Zn", "Se", "Cd", "Se", "Cd", "S", "Zn", "Se", "Cd", "S", "Cd", "S", "Cd", "Se", "Cd", "Se", "Zn", "Se", "Zn", "Se", "Zn", "Se", "Zn", "Se", "Zn", "Se", "Cd", "S", "Cd", "S", "Zn", "S", "Zn", "Se", "Cd", "Se", "Cd", "S", "Zn", "Se", "Cd", "S", "Cd", "S", "Cd", "Se", "Cd", "Se", "Al", "As", "Al", "Sb", "Al", "As", "Al", "Sb", "Al", "As", "Al", "As", "Ga", "Sb", "Ga", "Sb", "Al", "Sb", "Al", "Sb", "Al", "Sb", "Al", "Sb", "Al", "Sb", "Al", "Sb", "Al", "Sb", "Al", "Sb", "Al", "As", "Al", "Sb", "Al", "As", "Al", "Sb", "Al", "As", "Al", "As", "Ga", "Sb", "Ga", "Sb", "Al", "Sb", "Al", "Sb", "Al", "Sb", "Al", "Sb", "Al", "Sb", "Al", "Sb", "Al", "Sb", "Al", "Sb"], "positions_A": [[0.027, 11.711, 0.954], [0.137, 1.299, 3.008], [2.046, 2.844, 2.965], [1.974, 4.311, 0.99], [0.091, 11.743, 5.083], [0.007, 1.453, 7.054], [2.122, 2.802, 7.093], [2.094, 4.171, 5.038], [0.06, 5.881, 0.899], [0.008, 7.295, 2.907], [2.081, 8.96, 2.972], [2.082, 10.449, 0.873], [0.049, 5.857, 5.137], [0.159, 7.423, 7.168], [1.987, 8.956, 7.097], [1.947, 10.304, 5.161], [4.129, 11.766, 0.896], [4.044, 1.416, 2.901], [6.297, 2.82, 2.975], [6.359, 4.442, 0.885], [4.053, 0.006, 5.14], [4.157, 1.555, 7.173], [6.202, 2.81, 7.091], [6.226, 4.306, 5.148], [4.119, 5.861, 1.018], [4.134, 7.444, 3.007], [6.215, 8.896, 2.904], [6.23, 10.572, 0.977], [4.112, 5.888, 5.015], [4.031, 7.566, 7.051], [6.351, 8.851, 7.137], [6.342, 10.432, 5.036], [0.027, 11.711, 9.001], [0.137, 1.299, 11.055], [2.046, 2.844, 11.012], [1.974, 4.311, 9.037], [0.091, 11.743, 13.13], [0.007, 1.453, 15.101], [2.122, 2.802, 15.14], [2.094, 4.171, 13.085], [0.06, 5.881, 8.946], [0.008, 7.295, 10.954], [2.081, 8.96, 11.019], [2.082, 10.449, 8.92], [0.049, 5.857, 13.184], [0.159, 7.423, 15.215], [1.987, 8.956, 15.144], [1.947, 10.304, 13.208], [4.129, 11.766, 8.943], [4.044, 1.416, 10.948], [6.297, 2.82, 11.022], [6.359, 4.442, 8.932], [4.053, 0.006, 13.187], [4.157, 1.555, 15.22], [6.202, 2.81, 15.138], [6.226, 4.306, 13.195], [4.119, 5.861, 9.065], [4.134, 7.444, 11.054], [6.215, 8.896, 10.952], [6.23, 10.572, 9.024], [4.112, 5.888, 13.062], [4.031, 7.566, 15.098], [6.351, 8.851, 15.184], [6.342, 10.432, 13.083], [0.089, 0.087, 17.176], [0.022, 1.397, 19.33], [1.963, 2.871, 19.345], [2.025, 4.365, 17.194], [0.02, 0.18, 21.524], [0.022, 1.407, 23.708], [1.951, 2.9, 23.688], [2.028, 4.367, 21.499], [0.005, 6.002, 17.297], [0.029, 7.378, 19.341], [1.968, 8.883, 19.246], [2.01, 10.308, 17.192], [0.024, 6.008, 21.42], [0.008, 7.349, 23.699], [2.039, 8.946, 23.787], [2.031, 10.289, 21.513], [4.042, 11.677, 17.191], [4.147, 1.435, 19.328], [6.367, 2.846, 19.334], [6.305, 4.365, 17.194], [4.158, 0.001, 21.511], [4.152, 1.444, 23.712], [6.384, 2.877, 23.701], [6.302, 4.376, 21.5], [4.163, 5.854, 17.184], [4.142, 7.376, 19.331], [6.363, 8.788, 19.343], [6.283, 10.316, 17.2], [4.146, 5.888, 21.514], [4.126, 7.372, 23.708], [6.252, 8.887, 23.685], [6.306, 10.314, 21.491], [0.089, 0.087, 25.855], [0.022, 1.397, 28.01], [1.963, 2.871, 28.025], [2.025, 4.365, 25.873], [0.02, 0.18, 30.203], [0.022, 1.407, 32.388], [1.951, 2.9, 32.367], [2.028, 4.367, 30.178], [0.005, 6.002, 25.976], [0.029, 7.378, 28.021], [1.968, 8.883, 27.926], [2.01, 10.308, 25.872], [0.024, 6.008, 30.1], [0.008, 7.349, 32.378], [2.039, 8.946, 32.466], [2.031, 10.289, 30.193], [4.042, 11.677, 25.871], [4.147, 1.435, 28.007], [6.367, 2.846, 28.013], [6.305, 4.365, 25.873], [4.158, 0.001, 30.19], [4.152, 1.444, 32.392], [6.384, 2.877, 32.381], [6.302, 4.376, 30.18], [4.163, 5.854, 25.863], [4.142, 7.376, 28.01], [6.363, 8.788, 28.023], [6.283, 10.316, 25.879], [4.146, 5.888, 30.194], [4.126, 7.372, 32.387], [6.252, 8.887, 32.365], [6.306, 10.314, 30.17]]}, "superlattice_after_relaxing": {"cell_A": [[8.323, 0.0, 0.0], [0.0, 11.77, 0.0], [0.0, 0.0, 33.453]], "symbols": ["Zn", "Se", "Zn", "Se", "Zn", "Se", "Zn", "Se", "Zn", "Se", "Cd", "S", "Cd", "S", "Zn", "S", "Zn", "Se", "Cd", "Se", "Cd", "S", "Zn", "Se", "Cd", "S", "Cd", "S", "Cd", "Se", "Cd", "Se", "Zn", "Se", "Zn", "Se", "Zn", "Se", "Zn", "Se", "Zn", "Se", "Cd", "S", "Cd", "S", "Zn", "S", "Zn", "Se", "Cd", "Se", "Cd", "S", "Zn", "Se", "Cd", "S", "Cd", "S", "Cd", "Se", "Cd", "Se", "Al", "As", "Al", "Sb", "Al", "As", "Al", "Sb", "Al", "As", "Al", "As", "Ga", "Sb", "Ga", "Sb", "Al", "Sb", "Al", "Sb", "Al", "Sb", "Al", "Sb", "Al", "Sb", "Al", "Sb", "Al", "Sb", "Al", "Sb", "Al", "As", "Al", "Sb", "Al", "As", "Al", "Sb", "Al", "As", "Al", "As", "Ga", "Sb", "Ga", "Sb", "Al", "Sb", "Al", "Sb", "Al", "Sb", "Al", "Sb", "Al", "Sb", "Al", "Sb", "Al", "Sb", "Al", "Sb"], "positions_A": [[0.05, 11.724, 0.778], [0.135, 1.109, 2.979], [2.046, 2.638, 2.989], [1.96, 4.211, 1.076], [0.091, 11.556, 5.076], [0.012, 1.269, 7.051], [2.124, 2.623, 7.084], [2.1, 4.002, 5.042], [0.03, 5.773, 0.937], [0.015, 7.145, 2.967], [2.074, 8.814, 2.946], [2.061, 10.352, 0.856], [0.053, 5.68, 5.18], [0.16, 7.26, 7.2], [1.99, 8.794, 7.109], [1.949, 10.131, 5.164], [4.114, 11.629, 0.853], [4.036, 1.208, 2.926], [6.282, 2.591, 2.994], [6.353, 4.308, 0.965], [4.052, -0.176, 5.176], [4.162, 1.385, 7.19], [6.209, 2.638, 7.084], [6.226, 4.131, 5.141], [4.112, 5.804, 0.946], [4.124, 7.293, 3.029], [6.219, 8.713, 2.851], [6.263, 10.409, 0.886], [4.114, 5.729, 5.029], [4.031, 7.396, 7.077], [6.35, 8.688, 7.101], [6.339, 10.259, 4.991], [0.029, 11.536, 9.017], [0.142, 1.116, 11.085], [2.046, 2.656, 10.974], [1.988, 4.142, 9.024], [0.102, 11.568, 13.194], [0.033, 1.365, 15.147], [2.116, 2.798, 15.143], [2.102, 4.017, 13.016], [0.076, 5.71, 8.978], [0.015, 7.121, 10.992], [2.08, 8.794, 11.046], [2.088, 10.28, 8.941], [0.048, 5.665, 13.23], [0.158, 7.329, 15.216], [1.973, 8.903, 15.257], [1.964, 10.144, 13.247], [4.136, 11.598, 8.965], [4.054, 1.246, 10.968], [6.309, 2.645, 11.008], [6.369, 4.274, 8.927], [4.067, -0.161, 13.218], [4.125, 1.43, 15.25], [6.201, 2.745, 15.216], [6.224, 4.127, 13.186], [4.132, 5.701, 9.106], [4.144, 7.289, 11.094], [6.233, 8.733, 10.935], [6.234, 10.398, 9.005], [4.119, 5.717, 13.096], [4.005, 7.384, 15.163], [6.322, 8.74, 15.214], [6.349, 10.272, 13.064], [0.104, 0.152, 17.294], [0.016, 1.594, 19.347], [1.962, 3.066, 19.348], [2.034, 4.457, 17.126], [0.012, 0.349, 21.521], [0.017, 1.566, 23.705], [1.946, 3.057, 23.704], [2.019, 4.535, 21.517], [0.034, 6.127, 17.183], [0.027, 7.523, 19.254], [1.977, 9.032, 19.254], [2.035, 10.414, 17.19], [0.021, 6.183, 21.369], [0.004, 7.506, 23.668], [2.032, 9.105, 23.776], [2.023, 10.453, 21.506], [4.027, 11.856, 17.147], [4.145, 1.624, 19.282], [6.361, 3.06, 19.315], [6.292, 4.511, 17.116], [4.159, 0.158, 21.462], [4.149, 1.601, 23.672], [6.381, 3.035, 23.701], [6.305, 4.543, 21.506], [4.135, 5.985, 17.152], [4.139, 7.51, 19.304], [6.35, 8.935, 19.39], [6.252, 10.485, 17.289], [4.144, 6.041, 21.497], [4.124, 7.537, 23.681], [6.25, 9.048, 23.727], [6.306, 10.465, 21.531], [0.09, 0.248, 25.844], [0.027, 1.582, 27.976], [1.97, 3.056, 28.085], [2.027, 4.516, 25.9], [0.008, 0.363, 30.143], [-0.0, 1.521, 32.334], [1.954, 2.973, 32.427], [2.022, 4.542, 30.275], [0.004, 6.151, 25.944], [0.028, 7.53, 27.987], [1.965, 9.039, 27.903], [2.01, 10.468, 25.855], [0.006, 6.189, 30.08], [-0.018, 7.437, 32.409], [2.037, 9.006, 32.349], [2.016, 10.462, 30.154], [4.038, 11.843, 25.84], [4.14, 1.594, 27.984], [6.359, 3.006, 28.016], [6.297, 4.523, 25.873], [4.169, 0.149, 30.158], [4.171, 1.559, 32.372], [6.377, 2.996, 32.38], [6.305, 4.529, 30.194], [4.157, 6.012, 25.827], [4.135, 7.525, 27.973], [6.358, 8.933, 28.051], [6.28, 10.48, 25.918], [4.16, 6.05, 30.157], [4.181, 7.561, 32.32], [6.285, 9.095, 32.462], [6.323, 10.459, 30.211]]}, "run_times": ["r²SCAN+rVV10 relaxation of a strained layer in VASP, 2 runs (32 atoms): 1,668 to 1,911 s each on 16 vCPUs (AMD EPYC, Intel Xeon).", "r²SCAN and HSE06 levels of a strained layer in VASP, 2 runs (32 atoms): 1,159 to 2,563 s each on 16 vCPUs (AMD EPYC).", "r²SCAN levels of a strained layer, without and with spin–orbit coupling, in VASP, 2 runs (32 atoms): 578 to 1,003 s each on 16 vCPUs (AMD EPYC).", "r²SCAN relaxation of the superlattice in VASP (128 atoms): 4,781 s on 60 vCPUs (AMD EPYC)."]}